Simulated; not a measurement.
{"formula": "CuF2", "space_group": "P2_1/c", "property": "effective masses", "method": {"name": "r²SCAN without spin–orbit coupling or phonons, as the bare bands' conductivity masses, averaged over each edge's carriers at 300 K", "program": "The DFT code and BoltzTraP2 26.3.1", "known_error": "We have no test on magnets or on bands as narrow as its electrons' and holes', whose masses depend strongly on the functional, and whose real carriers often hop as small polarons."}, "notes": ["A carrier's mass is the harmonic mean over directions.", "The distance to the next band is the least at one k-point, among the states within 0.1 eV of the edge.", "The moments are held in their order, which a real crystal may have lost at 300 K. Another order, even of nearly the same energy, can halve or double a heavy mass.", "The remaining notes are on the crystal's structure and ground state.", "r²SCAN can choose the wrong magnetic order, or give one to a crystal that really has none."], "caution": "Some of these results are doubtful; see the notes after them.", "values": {"electron_mass_mₑ": 5.4, "electron_masses_by_direction_mₑ": {"along c": 2.4, "along b": 12, "normal to the bc plane": 17}, "electron_density_of_states_mass_mₑ": 10, "effective_density_of_conduction_states_at_300_K_per_cm3": 8.4e+20, "distance_to_the_next_conduction_band_of_its_spin_eV": 0.0, "hole_mass_mₑ": 4.6, "hole_masses_by_direction_mₑ": {"at 6° from the normal to the bc plane": 2.9, "at 6° from c": 6.2, "along b": 7.0}, "hole_density_of_states_mass_mₑ": 4.5, "effective_density_of_valence_states_at_300_K_per_cm3": 2.4e+20, "distance_to_the_next_valence_band_of_its_spin_eV": 0.15}, "structure": {"cell": {"a": 3.331, "b": 4.528, "c": 5.304, "beta": 120.6}, "sites": [["Cu", "2a", 0, 0, 0], ["F", "4e", 0.2486, 0.2, 0.791]], "relaxed_in": "r²SCAN", "starting_structure": "a calculated one from the Open Quantum Materials Database"}, "ground_state": {"method": "r²SCAN", "program": "dft", "energy_above_hull_meV_per_atom": 0, "magnetic_order": "antiferromagnetic"}, "notes_on_the_results": {"notes": ["The gap of these bands, 1.37 eV, is well under HSE06's, 4.70, but HSE06 can overstate the gaps of such compounds, so either may be the nearer.", "The magnetic cell is twice as large as the crystal's primitive cell. That folds the bands, so the next band can be the same one, brought from another wavevector.", "The remaining notes are on the crystal's structure and ground state.", "The crystal's relaxation began in space group P4_2/mnm with 6 atoms in the primitive cell, and didn't keep that symmetry.", "Only estimates put some other structures of this formula higher, so one may still be lower. They rest partly on a stored DFT result in the DFT code's r²SCAN, and partly on a structure that a learned potential relaxed, and DFT didn't.", "Without a U, the gap in r²SCAN of a compound with moments on an open d shell can be several times too narrow."]}, "run_times": {"this_property": ["r²SCAN single point with band energies, 5 runs (12 atoms, 720 k-points, spin-polarised): from 20 s (bands at 92 k-points) to 31 s (bands at 320 k-points) on 16 vCPUs (AMD EPYC), summing to 2.1 min.", "BoltzTraP2, band interpolation and Boltzmann transport (12 atoms, 10 bands, 469 irreducible k-points): 11 s on 4 vCPUs (AMD EPYC).", "Together these used 34 vCPU-minutes."]}}